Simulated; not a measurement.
{"material": "amorphous Al₀.₇Y₀.₃O₁.₀₉N₀.₂₇ on GaN", "family": "amorphous insulators on GaN and silicon carbide", "design": {"channel": "GaN", "host": "Al", "guest": "Y", "share": 0.3, "nitrogen": 0.2}, "what": "one cell of amorphous Al₀.₇Y₀.₃O₁.₀₉N₀.₂₇", "formula": "Al35Y15N14O54", "method": "Quenched from the melt with the learned potential PET-MAD, which also gave the vibrations, and relaxed with its cell in r²SCAN (our DFT code). The gap with vibrations is from one snapshot, so its difference from the gap at rest is noisy. A gap is at Γ. It passes over one filled level for every 20 anions, and up to as many empty ones that are spread over fewer than ten atoms. The optical permittivity is from r²SCAN in VASP.", "check_against_measurements": {"summary": "Barriers for holes were compared with 18 photoemission values from three groups, mostly of simple oxides on GaN. A change of insulator within one group's values was 0.63 eV off, against 1.03 eV for predicting no change, but among the metal oxides alone it was hardly better than predicting no change. Barriers for electrons failed the same check (1.6 eV off, no better than no change), and oxynitrides, the interface's own dipole and the other properties are unchecked.", "properties": {"barrier for holes": {"bar": "missed, with an error in a change of 0.63 eV, where 0.5 was allowed and predicting no change gives 1.03", "least_change_taken_as_resolved": "0.65 eV"}}, "failed": {"barrier for electrons": "an error in a change of 1.63 eV, against a bar of 0.50 and 1.60 for predicting no change"}}, "known_limit": "Against 12 measured cases on GaN and SiC, ten of this method's conduction edges were within about 0.8 eV, as often high as low. MgO's was about 3 eV too low, and that of an oxide of Al and Ti 1.5 eV too high. So a change in the barrier for electrons between insulators was no better than predicting none.", "caveats": ["By our own rule, a cell is partly crystallised if its cations' strongest Bragg peak is over half a perfect crystal's. Glassy ones have 0.15 to 0.4 of it, and some lie between.", "The hybrid's gaps of these glasses can miss those of real films by about 2 eV either way. Silica's is 9.9 eV against a measured 8.9 (Afanas'ev and Stesmans, 2000), and MgO's barriers on GaN are 2.3 eV for holes and 0.1 for electrons, against a measured 1.2 and 2.8 (Supardan and colleagues, 2019)."], "quench_ps": 14.1, "partly_crystallised": false, "gap_ev": {"r2scan": 3.21, "hse06": 4.059, "dielectric_dependent_pbe0": 5.089, "dielectric_dependent_pbe0_with_vibrations": 4.898}, "cations": {"Al": {"anions_around": 4.314, "median_bond_angstrom": 1.825}, "Y": {"anions_around": 6.6, "median_bond_angstrom": 2.341}}, "largest_force_left_ev_angstrom": 0.037, "structure_from_learned_potential": {"lattice_angstrom": [[11.417, 0.0, 0.0], [0.0, 11.417, 0.0], [0.0, 0.0, 11.417]], "sites_fractional": [["N", 0.9039, 0.4845, 0.7046], ["O", 0.2475, 0.2866, 0.3786], ["N", 0.6214, 0.877, 0.2135], ["O", 0.178, 0.8515, 0.1415], ["O", 0.9168, 0.6399, 0.4627], ["O", 0.3775, 0.0981, 0.4401], ["O", 0.7638, 0.0147, 0.0527], ["Y", 0.4686, 0.2551, 0.37], ["Y", 0.4663, 0.6623, 0.8919], ["Y", 0.5776, 0.8501, 0.6312], ["O", 0.5985, 0.1341, 0.2973], ["N", 0.5834, 0.6469, 0.3534], ["O", 0.3708, 0.133, 0.2185], ["N", 0.2779, 0.6866, 0.7449], ["Al", 0.2406, 0.4021, 0.6469], ["O", 0.3769, 0.2339, 0.7941], ["Al", 0.4698, 0.943, 0.8987], ["Al", 0.2158, 0.9116, 0.997], ["Y", 0.6603, 0.1817, 0.1273], ["Y", 0.846, 0.9323, 0.6296], ["O", 0.1443, 0.1982, 0.1945], ["Al", 0.7999, 0.3657, 0.6847], ["Y", 0.0694, 0.0928, 0.755], ["Al", 0.8279, 0.6542, 0.1023], ["Al", 0.6036, 0.4858, 0.3438], ["Y", 0.3938, 0.4342, 0.0914], ["Al", 0.1448, 0.1802, 0.0404], ["O", 0.0023, 0.4981, 0.2918], ["O", 0.988, 0.1038, 0.5766], ["Al", 0.2942, 0.8465, 0.7753], ["Al", 0.3909, 0.1424, 0.0635], ["Al", 0.2002, 0.856, 0.3007], ["O", 0.1902, 0.9996, 0.6256], ["O", 0.1225, 0.2223, 0.8833], ["Y", 0.357, 0.1045, 0.6304], ["Y", 0.008, 0.7615, 0.8481], ["Al", 0.2592, 0.2967, 0.8675], ["O", 0.9887, 0.897, 0.5005], ["N", 0.6424, 0.4107, 0.7096], ["O", 0.2163, 0.52, 0.1733], ["Al", 0.6473, 0.5729, 0.7053], ["N", 0.1032, 0.7288, 0.3584], ["Al", 0.8908, 0.3973, 0.3278], ["N", 0.5284, 0.4751, 0.9548], ["N", 0.509, 0.0341, 0.0242], ["Al", 0.7439, 0.6662, 0.4306], ["O", 0.3487, 0.8117, 0.305], ["O", 0.8565, 0.2958, 0.2116], ["O", 0.9429, 0.9211, 0.2168], ["Al", 0.6272, 0.9322, 0.0647], ["Al", 0.6566, 0.1627, 0.6322], ["Al", 0.0258, 0.8237, 0.1366], ["Al", 0.9601, 0.6473, 0.3043], ["O", 0.8454, 0.7413, 0.9696], ["N", 0.2029, 0.4299, 0.7971], ["O", 0.16, 0.8995, 0.8408], ["O", 0.5194, 0.2244, 0.5919], ["Al", 0.5251, 0.3825, 0.6053], ["O", 0.4974, 0.8598, 0.4661], ["O", 0.3503, 0.843, 0.9394], ["Al", 0.1324, 0.3123, 0.477], ["Al", 0.2434, 0.1447, 0.3066], ["O", 0.6577, 0.6565, 0.0845], ["O", 0.193, 0.2538, 0.613], ["O", 0.9844, 0.7278, 0.654], ["O", 0.3207, 0.5767, 0.9715], ["Al", 0.0905, 0.5389, 0.0863], ["Al", 0.8724, 0.358, 0.0719], ["O", 0.752, 0.8183, 0.4824], ["O", 0.3499, 0.6378, 0.4786], ["O", 0.6858, 0.6165, 0.8547], ["O", 0.2854, 0.2793, 0.0208], ["O", 0.0156, 0.4068, 0.0391], ["Y", 0.0132, 0.4061, 0.8396], ["O", 0.9953, 0.6659, 0.1349], ["Al", 0.8869, 0.6064, 0.6156], ["O", 0.5044, 0.2577, 0.0514], ["Al", 0.0241, 0.7519, 0.4997], ["O", 0.5986, 0.8398, 0.9324], ["O", 0.6823, 0.0195, 0.5952], ["Y", 0.2084, 0.556, 0.3609], ["O", 0.8514, 0.0903, 0.3802], ["O", 0.7744, 0.2514, 0.5719], ["O", 0.7348, 0.6132, 0.5824], ["Y", 0.9878, 0.1087, 0.2428], ["O", 0.7858, 0.2621, 0.9816], ["Al", 0.8878, 0.1851, 0.4922], ["O", 0.5177, 0.4101, 0.2393], ["N", 0.4259, 0.9431, 0.7419], ["Al", 0.9101, 0.0024, 0.988], ["O", 0.3866, 0.4533, 0.6355], ["Al", 0.8117, 0.1669, 0.8513], ["O", 0.9793, 0.2968, 0.4276], ["O", 0.6716, 0.17, 0.787], ["N", 0.1549, 0.013, 0.3528], ["N", 0.8968, 0.0267, 0.8282], ["O", 0.8054, 0.4994, 0.0534], ["O", 0.0869, 0.6031, 0.9293], ["O", 0.7547, 0.8157, 0.7417], ["Al", 0.6452, 0.7208, 0.2245], ["Al", 0.7244, 0.764, 0.8786], ["Al", 0.2256, 0.5782, 0.8538], ["Al", 0.0971, 0.006, 0.5025], ["O", 0.9953, 0.1173, 0.0489], ["Al", 0.6666, 0.533, 0.9882], ["O", 0.1604, 0.4586, 0.5233], ["N", 0.8096, 0.7026, 0.2625], ["Y", 0.4714, 0.9776, 0.3116], ["O", 0.2508, 0.0606, 0.0162], ["O", 0.8957, 0.2668, 0.7703], ["Y", 0.7842, 0.9167, 0.324], ["Y", 0.547, 0.3015, 0.8641], ["Al", 0.4469, 0.7305, 0.4002], ["O", 0.5421, 0.4105, 0.4603], ["N", 0.5179, 0.6653, 0.6936], ["Al", 0.3795, 0.6178, 0.6321], ["O", 0.015, 0.8854, 0.9978], ["O", 0.76, 0.4725, 0.3633]]}, "structure_after_r2scan": {"lattice_angstrom": [[11.329, 0.436, -0.095], [0.436, 11.041, 0.05], [-0.095, 0.05, 11.6]], "sites_fractional": [["N", 0.906, 0.4583, 0.6781], ["O", 0.2452, 0.3121, 0.3762], ["N", 0.6048, 0.8752, 0.196], ["O", 0.1874, 0.8531, 0.1545], ["O", 0.9207, 0.6363, 0.4582], ["O", 0.3702, 0.1077, 0.4388], ["O", 0.7534, 0.0246, 0.0765], ["Y", 0.4806, 0.2479, 0.3809], ["Y", 0.4517, 0.6679, 0.8859], ["Y", 0.5704, 0.8496, 0.6425], ["O", 0.612, 0.1146, 0.306], ["N", 0.5878, 0.6455, 0.3455], ["O", 0.3747, 0.1372, 0.2221], ["N", 0.2659, 0.6984, 0.7369], ["Al", 0.23, 0.411, 0.6451], ["O", 0.3753, 0.2372, 0.7937], ["Al", 0.4506, 0.9423, 0.8962], ["Al", 0.2072, 0.9171, 0.001], ["Y", 0.6597, 0.2212, 0.1539], ["Y", 0.8421, 0.909, 0.5911], ["O", 0.1427, 0.2082, 0.2044], ["Al", 0.7984, 0.3493, 0.6852], ["Y", 0.0507, 0.0945, 0.7719], ["Al", 0.8361, 0.6476, 0.0951], ["Al", 0.6141, 0.4797, 0.3516], ["Y", 0.4035, 0.4426, 0.088], ["Al", 0.1338, 0.2138, 0.0486], ["O", 0.0135, 0.4862, 0.2984], ["O", 0.9909, 0.0946, 0.5859], ["Al", 0.2682, 0.8701, 0.7398], ["Al", 0.3795, 0.1486, 0.0659], ["Al", 0.2036, 0.854, 0.3074], ["O", 0.2058, 0.9835, 0.6301], ["O", 0.118, 0.2303, 0.8814], ["Y", 0.3548, 0.1146, 0.6319], ["Y", 0.9811, 0.8009, 0.8442], ["Al", 0.2528, 0.3009, 0.8656], ["O", 0.0179, 0.8804, 0.5128], ["N", 0.6418, 0.4052, 0.7085], ["O", 0.2261, 0.5168, 0.1678], ["Al", 0.6517, 0.571, 0.7019], ["N", 0.1049, 0.7224, 0.3504], ["Al", 0.8978, 0.3966, 0.3274], ["N", 0.5362, 0.4779, 0.9538], ["N", 0.4944, 0.0493, 0.9995], ["Al", 0.7502, 0.6645, 0.4185], ["O", 0.3546, 0.8077, 0.31], ["O", 0.8542, 0.2997, 0.2142], ["O", 0.9414, 0.9347, 0.1875], ["Al", 0.6161, 0.9487, 0.0551], ["Al", 0.6558, 0.156, 0.637], ["Al", 0.042, 0.8127, 0.1419], ["Al", 0.9663, 0.6426, 0.3016], ["O", 0.844, 0.7542, 0.9764], ["N", 0.1884, 0.4373, 0.7903], ["O", 0.1522, 0.9198, 0.8371], ["O", 0.517, 0.2247, 0.5884], ["Al", 0.5203, 0.3872, 0.6077], ["O", 0.4956, 0.8542, 0.4763], ["O", 0.3461, 0.8437, 0.9532], ["Al", 0.1265, 0.3268, 0.4745], ["Al", 0.2493, 0.1544, 0.3152], ["O", 0.6688, 0.6438, 0.0802], ["O", 0.1937, 0.2594, 0.6035], ["O", 0.9846, 0.711, 0.6519], ["O", 0.3104, 0.5727, 0.9583], ["Al", 0.1019, 0.5307, 0.0735], ["Al", 0.891, 0.3245, 0.0665], ["O", 0.7578, 0.8263, 0.4489], ["O", 0.3502, 0.6359, 0.4784], ["O", 0.7018, 0.613, 0.8462], ["O", 0.2803, 0.2918, 0.0183], ["O", 0.0398, 0.3812, 0.045], ["Y", 0.0012, 0.4194, 0.8388], ["O", 0.0034, 0.6561, 0.1347], ["Al", 0.8884, 0.5977, 0.6075], ["O", 0.4963, 0.265, 0.0617], ["Al", 0.0415, 0.7269, 0.5025], ["O", 0.5954, 0.8436, 0.9248], ["O", 0.6722, 0.0097, 0.5943], ["Y", 0.2214, 0.5382, 0.3535], ["O", 0.8603, 0.0785, 0.3874], ["O", 0.7736, 0.236, 0.5764], ["O", 0.7327, 0.6305, 0.5807], ["Y", 0.9969, 0.1126, 0.2556], ["O", 0.7652, 0.2614, 0.9872], ["Al", 0.8915, 0.1783, 0.495], ["O", 0.5573, 0.3857, 0.2435], ["N", 0.4157, 0.9413, 0.7415], ["Al", 0.9115, 0.0028, 0.0269], ["O", 0.3765, 0.4554, 0.6366], ["Al", 0.8033, 0.1563, 0.8674], ["O", 0.9807, 0.2862, 0.4266], ["O", 0.6704, 0.1577, 0.7877], ["N", 0.1593, 0.0175, 0.3631], ["N", 0.8998, 0.0148, 0.8644], ["O", 0.8311, 0.4873, 0.0314], ["O", 0.0728, 0.6048, 0.9246], ["O", 0.7773, 0.8187, 0.7466], ["Al", 0.6455, 0.7155, 0.2138], ["Al", 0.726, 0.7659, 0.8762], ["Al", 0.2099, 0.5892, 0.8433], ["Al", 0.107, 0.9991, 0.5119], ["O", 0.9749, 0.1535, 0.0608], ["Al", 0.6804, 0.5255, 0.9764], ["O", 0.147, 0.4774, 0.5231], ["N", 0.813, 0.6977, 0.2522], ["Y", 0.4685, 0.968, 0.3134], ["O", 0.2344, 0.0713, 0.029], ["O", 0.8881, 0.2562, 0.7896], ["Y", 0.7701, 0.9334, 0.2893], ["Y", 0.5458, 0.2888, 0.876], ["Al", 0.4513, 0.7237, 0.408], ["O", 0.5366, 0.4173, 0.4625], ["N", 0.5121, 0.6621, 0.6938], ["Al", 0.3718, 0.6232, 0.6318], ["O", 0.0399, 0.8827, 0.006], ["O", 0.7693, 0.4741, 0.3789]]}, "run_times": ["r²SCAN and HSE06 on the channel's crystal in our DFT code (4 atoms): 11 s on 16 vCPUs (Intel Xeon).", "melt, quench and vibrations of the glass with PET-MAD, 6 runs (118 atoms): 1,115 to 1,264 s each on 4 vCPUs (Intel Xeon).", "r²SCAN relaxation of the glass in our DFT code, 6 runs (118 atoms): 129 to 328 s each on 16 vCPUs (AMD EPYC, Intel Xeon).", "levels of the glass in our DFT code, once with HSE06 and twice with dielectric-dependent PBE0, 6 runs (118 atoms): 166 to 237 s each on 16 vCPUs (AMD EPYC).", "melt and quench of the insulator on the channel with PET-MAD, 10 runs (301 atoms): 1,020 to 1,540 s each on 16 vCPUs (AMD EPYC, Intel Xeon).", "r²SCAN relaxation of the stack in our DFT code, 10 runs (391 atoms): 407 to 665 s each on 16 vCPUs (AMD EPYC)."]}